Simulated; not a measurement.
{"formula": "CsLiSr2I6", "space_group": "R3", "property": "orbital make-up of the electronic states", "method": {"name": "r²SCAN+rVV10, with Löwdin's projections of the states", "program": "our DFT code", "known_error": "In our tests on 61 crystals, our DFT code and VASP agreed within 0.05 eV on a centre and 1 point on a share nine times in ten, but another choice of orbitals often changes a share by 10 to 60% of itself, and typically moves a centre by 0.1 eV, or by 0.3 for an early metal's d and 0.7 for a metal's p."}, "notes": ["Our DFT code projects the states on free atoms' orbitals, made orthogonal by Löwdin's method, and our own script averages over energy, so counts and shares are approximate.", "A shell's centre is the mean energy of the middle 80% of its filled states, over all its element's atoms, and its marks are the means around their 10% and 90% points. Its count includes its share of the bonds, so a formally empty shell has one too.", "Energies are from the valence-band top, and states are counted down to −17 eV. A shell may have gaps between its marks, so its centre is a mean and needn't be a level. Weight in a distant band can pull a mark far out, and the centre too.", "The shares of the highest filled and the lowest empty state are means over any states that are degenerate with them. Those within 0.3 eV can differ, since a flatter band nearby can outweigh that state.", "The empty d shell of Sr is projected on for the shares, and not for the counts.", "The empty d shell of Cs isn't projected on, so the other atoms' shares take in part of that weight.", "The d shell of Sr is wide enough to take in part of the neighbours' states, so its weight in the filled states can be too high.", "These states are calculated without spin–orbit coupling, which would split Cs 5p and I 5p.", "The remaining notes are on the crystal's structure and ground state.", "The gap of a halide in r²SCAN+rVV10 is typically 25 to 35% too narrow, by our tests.", "With spin–orbit coupling a gap in r²SCAN+rVV10 is usually too narrow, so it needn't be nearer the real one than the gap without."], "caution": "Some of these results are doubtful; see the notes after them.", "structure": {"cell": {"a": 8.347, "c": 22.401}, "sites": [["Cs", "3a", 0, 0, 0], ["Li", "3a", 0, 0, 0.4551], ["Sr", "3a", 0, 0, 0.2709], ["Sr", "3a", 0, 0, 0.7912], ["I", "9b", -0.0134, 0.325, 0.8693], ["I", "9b", 0.0171, 0.5824, 0.0395]], "relaxed_in": "r²SCAN+rVV10", "starting_structure": "a calculated one from the Alexandria database"}, "values": {"filled_shells": {"Cs 5p": {"electrons_per_atom": 6.0, "centre_eV": -7.09, "lower_mark_eV": -7.1, "upper_mark_eV": -7.0}, "I 5p": {"electrons_per_atom": 5.7, "centre_eV": -0.95, "lower_mark_eV": -1.9, "upper_mark_eV": -0.2}}, "shares_within_0.3_eV_of_the_valence_band_top_percent": {"I 5p": 97, "Sr 4d": 2, "the rest": 2}, "shares_within_0.3_eV_of_the_conduction_band_bottom_percent": {"Sr 4d": 5, "I 5p": 3, "the rest": 93}, "shares_of_the_highest_filled_state_percent": {"I 5p": 98, "the rest": 1}, "shares_of_the_lowest_empty_state_percent": {"I 5p": 1, "Sr 4d": 1, "the rest": 99}}, "ground_state": {"method": "r²SCAN+rVV10", "program": "our DFT code", "energy_above_hull_meV_per_atom": 79, "magnetic_order": "none"}, "notes_on_the_results": {"notes": ["The highest energy at which Cs 5p holds most of the states is −7.04 eV, and the next band begins 4.60 eV above that.", "The rest of the states lies in shells that aren't named, such as most elements' outer s, or in no orbital, as between the atoms. At the conduction-band bottom it is so large that the named shells are a poor description. Most metals' empty p shells aren't projected on, so their neighbours' counts and shares take in part of that weight."]}, "run_times": {"this_property": ["Our DFT code, r²SCAN+rVV10 single point with density of states, 2 runs (10 atoms, 4×4×4 k-mesh, 8×8×8 k-mesh for the density of states): 63 to 89 s each on 16 vCPUs (Intel Xeon).", "Of these, the runs added for the analysis of the shells (methods run: r²SCAN+rVV10) used 17 vCPU-minutes.", "Of these, the runs added for the analysis of the band edges (methods run: r²SCAN+rVV10) used 24 vCPU-minutes.", "A calculation may also rest on runs that weren't added for it."]}}